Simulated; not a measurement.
{"formula": "Y2Rh3PtIn2", "space_group": "P3m1", "property": "relaxed structure and formation energy", "method": {"name": "r²SCAN", "program": "dft", "known_error": "On alloys and other crystals with few anions or none in our tests, it missed measured formation enthalpies by 0.05 eV per atom and volumes by 1.5% on average. Its competing phases and elements may have used any of our builds. Put on one zero, their energies agreed within 0.13 meV per atom in nine of ten, but about one magnetic run in fifty ended in another state."}, "notes": ["A learned potential took the relaxation's first steps, and DFT finished it. No distortion of lower symmetry was looked for, except any that an order of spins or orbitals brings, so the crystal may be unstable against one.", "The values with spin–orbit coupling rest on a further run, with no atom moved. All the others leave it out.", "The hull is built from a list of measured and predicted phases of these elements, in the same method. Most of those were relaxed by a learned potential and then loosely by DFT, which in a few left the potential's cell as it was.", "In our tests the cohesive energies of 22 transition metals missed by 0.4 eV per atom on average, and a compound carries its elements' errors in proportion.", "The states at the Fermi level are averaged over about 0.1 eV.", "A label such as Y1 counts that element's sites, in the structure's order.", "The formation energy is relative to hcp Y (ferromagnetic in r²SCAN, unlike the real metal; the moments lower that metal by about 40 meV per Y atom), fcc Rh, fcc Pt and tetragonal In.", "Our list of phases has no other structure of this formula, so none was compared."], "values": {"formation_energy_eV_per_atom": -0.782, "energy_above_hull_meV_per_atom": 100, "cohesive_energy_eV_per_atom": 5.16, "band_gap_eV": 0.0, "states_at_fermi_level_per_eV_per_atom": 0.52, "unenhanced_sommerfeld_coefficient_mJ_per_K2_per_mol_of_atoms": 1.22, "density_g_per_cm3": 9.68, "volume_Å3_per_atom": 19.54, "magnetic_order": "none", "formation_energy_with_spin_orbit_eV_per_atom": -0.774, "band_gap_with_spin_orbit_eV": 0.0, "states_at_fermi_level_with_spin_orbit_per_eV_per_atom": 0.53, "dimensions_of_bonding": 3, "is_polar": true, "nearest_neighbours_Å": {"Rh–In": 2.7, "Pt–In": 2.74, "Y–Rh": 2.96, "Y–Pt": 2.97}, "neighbours": {"Y1": "3 Pt at 2.97 Å, 5 Rh (3 at 2.97, 1 at 2.98 and 1 at 3.03 Å) and 6 In (3 at 3.41 and 3 at 3.48 Å)", "Y2": "7 Rh (4 at 2.96 and 3 at 2.98 Å), 1 Pt at 3.05 Å and 6 In at 3.40 Å", "Rh1": "3 In at 2.72 Å, 4 Rh (1 at 2.88 and 3 at 3.02 Å) and 4 Y (3 at 2.96 and 1 at 2.98 Å)", "Rh2": "3 In at 2.70 Å, 1 Rh at 2.88 Å, 4 Y (3 at 2.98 and 1 at 3.03 Å) and 3 Pt at 3.05 Å", "Rh3": "3 In at 2.71 Å, 1 Pt at 2.88 Å, 4 Y (1 at 2.96 and 3 at 2.97 Å) and 3 Rh at 3.02 Å", "Pt": "3 In at 2.74 Å, 4 Rh (1 at 2.88 and 3 at 3.05 Å) and 4 Y (3 at 2.97 and 1 at 3.05 Å)", "In1": "6 Rh (3 at 2.71 and 3 at 2.72 Å) and 6 Y (3 at 3.40 and 3 at 3.41 Å)", "In2": "3 Rh at 2.70 Å, 3 Pt at 2.74 Å and 6 Y (3 at 3.40 and 3 at 3.48 Å)"}, "lowest_mixture_of_other_formulas": [{"formula": "YRh4In3", "space_group": "P4/mmm", "share_of_atoms": 0.5, "formation_energy_eV_per_atom": -0.684, "structure_is_by_analogy": true}, {"formula": "YPt", "space_group": "Pnma", "share_of_atoms": 0.25, "formation_energy_eV_per_atom": -1.351, "structure_is_from": "the Materials Project"}, {"formula": "YRh2In", "space_group": "Fm-3m", "share_of_atoms": 0.25, "formation_energy_eV_per_atom": -0.81, "structure_is_from": "the Materials Project"}], "energy_above_that_mixture_meV_per_atom": 100}, "structure": {"cell": {"a": 4.508, "c": 8.882}, "sites": [["Y", "1a", 0, 0, 0], ["Y", "1b", "1/3", "2/3", 0.4949], ["Rh", "1a", 0, 0, 0.3352], ["Rh", "1a", 0, 0, 0.659], ["Rh", "1b", "1/3", "2/3", 0.1622], ["Pt", "1b", "1/3", "2/3", 0.838], ["In", "1c", "2/3", "1/3", 0.248], ["In", "1c", "2/3", "1/3", 0.7404]], "relaxed_in": "r²SCAN", "before_relaxation": {"source": "a calculated one from the Open Quantum Materials Database", "space_group": "P3m1", "cell": {"a": 4.553, "c": 8.916}, "sites": [["Y", "1a", 0, 0, 0], ["Y", "1b", "1/3", "2/3", 0.4958], ["Rh", "1a", 0, 0, 0.3358], ["Rh", "1a", 0, 0, 0.6581], ["Rh", "1b", "1/3", "2/3", 0.162], ["Pt", "1b", "1/3", "2/3", 0.8398], ["In", "1c", "2/3", "1/3", 0.2484], ["In", "1c", "2/3", "1/3", 0.7415]]}}, "notes_on_the_results": {"notes": ["No lower state came from starting with parallel or opposed spins."]}, "run_times": {"relaxation_and_ground_state": ["The learned potential PET-MAD, first guess at the structure, which DFT may not use (8 atoms): 9 s on 4 vCPUs (Intel Xeon).", "r²SCAN single point, 10 runs (8 atoms): from 10 s (243 k-points, light settings) to 30 s (243 k-points, spin-polarised, light settings) on 4 vCPUs (Intel Xeon), summing to 3.4 min.", "r²SCAN single point, 2 runs (16 atoms, 128 k-points, spin-polarised, light settings): 23 to 25 s each on 16 vCPUs (Intel Xeon).", "r²SCAN relaxation (8 atoms, 320 k-points, 5 steps): 7 s on 16 vCPUs (AMD EPYC).", "r²SCAN single point with band energies (8 atoms, 375 k-points, bands at 208 k-points): 9 s on 16 vCPUs (AMD EPYC).", "r²SCAN single point with density of states (8 atoms, 196 k-points, 1,568-point k-mesh for the density of states): 9 s on 16 vCPUs (AMD EPYC).", "r²SCAN+SOC single point with density of states (8 atoms, 196 k-points, 1,568-point k-mesh for the density of states): 27 s on 16 vCPUs (AMD EPYC).", "Together these used 41 vCPU-minutes."]}}